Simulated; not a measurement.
{"formula": "Li5WBr8", "space_group": "Cmmm", "property": "magnetic ordering temperature, exchange couplings and magnons", "method": {"name": "r²SCAN+U (U = 3 eV on W) fit to collinear orders' energies, with a classical Monte Carlo", "program": "The DFT code and UppASD 6.0.2", "known_error": "On oxides and fluorides with a U it was mostly too low, and came within a quarter of the measured ordering temperature for 7 of 9 in our first test but only 1 of 11 in a second, where it gave 0.1 to 2 times the measured one, and it was far too high for a ferromagnetic iodide."}, "notes": ["These values belong to the calculated collinear order, which may well not be the real one, and another order would have others.", "The couplings are from the energies of collinear orders, with the relaxed crystal held. 10 runs were made, in cells of up to 28 atoms. The k-meshes have 16 to 27 points.", "The Curie–Weiss temperature is much rougher than an ordering temperature, and can have the wrong sign where couplings compete.", "A coupling's neighbours are the number of such pairs that an atom of its first site has, on average.", "With the same couplings, quantum spins S would have mean-field and Curie–Weiss temperatures (S + 1)/S times as large as these classical ones.", "With a U the couplings and magnons may still be too strong. Classical spins order too low, which can hide that in the temperature.", "The values leave out spin–orbit coupling.", "The remaining notes are on the crystal's structure and ground state.", "The gap in r²SCAN+U may be too narrow, but a U on Mo or W can also open a gap in a crystal that is really a metal.", "The magnetic orders were compared without spin–orbit coupling, which is strong on W, and can change which is lowest.", "r²SCAN+U can choose the wrong magnetic order, or give one to a crystal that really has none."], "structure": {"cell": {"a": 7.791, "b": 10.944, "c": 7.785}, "sites": [["Li", "2a", 0, 0, 0], ["Li", "8m", 0.25, 0.25, 0.2309], ["W", "2d", 0, 0, 0.5], ["Br", "4i", 0, 0.2484, 0], ["Br", "4j", 0, 0.2403, 0.5], ["Br", "8o", 0.2378, 0, 0.2607]], "relaxed_in": "r²SCAN+U (U = 3 eV on W)", "starting_structure": "a guess, made by putting other elements into a structure that a learned potential had relaxed, and scaling its cell"}, "values": {"neel_temperature_K": null, "mean_field_temperature_K": 2.9, "curie_weiss_temperature_K": -3.1, "model_keeps_the_order": null, "magnon_bandwidth_meV": null, "mean_spins_with_what_they_induce_μB": {"W": 3.0}, "chief_couplings": [{"pair": "W–W", "distance_Å": 6.72, "neighbours": 4, "spins": "half opposed", "J_meV": -0.01}, {"pair": "W–W", "distance_Å": 7.79, "neighbours": 2, "spins": "opposed", "J_meV": -0.19}, {"pair": "W–W", "distance_Å": 7.79, "neighbours": 2, "spins": "opposed", "J_meV": -0.18}]}, "ground_state": {"method": "r²SCAN+U", "program": "dft", "energy_above_hull_meV_per_atom": 0, "magnetic_order": "antiferromagnetic"}, "notes_on_the_results": {"notes": ["They are fitted to E = −Σ J e·e over pairs of unit vectors, so a positive J favours parallel spins. There are 3 couplings, out to 7.8 Å, which take in those of longer bonds. The fit misses the energies by 0.01 meV per spin, where those energies span 0.77 meV per spin.", "All of one atom's couplings add up to: W +0.74 meV. In such a sum each counts as positive where it favours this order. In the model, parallel spins lie 0.77 meV per spin above this order, with the structure held.", "Cooling periodic samples in UppASD finds nothing that counts as another order, but minimising the model's energy in our own scripts finds a coplanar state, such as a spiral, under 0.01 meV per spin below this order. That gain is 0.1% of that state's energy. In that state the W–W pairs at 6.72 Å that are parallel in this order have a mean cosine of −0.04, and the W–W pairs at 6.72 Å that are opposed in this order have a mean cosine of −0.04. The gain is under twice what the fit misses its own energies by, so it doesn't show which state is really lower.", "In a classical Monte Carlo (UppASD) a sample that wasn't shaped for the lower state orders at 0.91 K, against 2.9 K in mean field. Since that state isn't the collinear order that was calculated, only the mean-field figure, which is nearly the same for both, is given as a value. In one direction the order has next to no stiffness, so the Monte Carlo's figure depends much on the shape of the sample that was simulated, and isn't given as a value."]}, "run_times": {"this_property": ["r²SCAN+U single point, 6 runs (28 atoms, spin-polarised): from 7 s (3×3×3 k-mesh) to 20 s (16 k-points) on 16 vCPUs (Intel Xeon), summing to 82 s.", "r²SCAN+U single point, 4 runs (28 atoms, 16 k-points, spin-polarised): 32 to 41 s each on 4 vCPUs (Intel Xeon), summing to 2.4 min.", "UppASD, classical Heisenberg Monte Carlo temperature scan with the model's ground state and spin waves (2 spins and 8 couplings per cell, supercells of some thousands of spins): 35 s on 16 vCPUs (Intel Xeon).", "Together these used 41 vCPU-minutes."]}}